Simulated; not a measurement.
{"material": "amorphous SiO₂/largely crystalline HfO₂ with an oxide layer of 50% Ba and 50% Y, at 3.6×10¹⁴ cations/cm²", "family": "thinner and thicker dipole layers between amorphous silica and largely crystalline hafnia", "design": {"dopant": "Y", "codopant": "Ba", "share": 50, "cations": 4}, "added_cations_1e14_per_cm2": {"Ba": 1.81, "Y": 1.81}, "method": "Learned potentials made this structure. NEP89 quenched the two films, and PET-MAD relaxed them, and then, with every mass set to 25 u, melted the middle of the stack at 5000 K, held it at 3200 K for 4.5 ps, cooled it to 1400 K in 9 ps and then to 100 K, and relaxed it. r²SCAN at 500 eV (PAW, Γ point, dipole correction) then relaxed it for up to 12 steps, towards 0.12 eV/Å. Atoms tagged 0 stayed where the potentials put them, and those tagged 2 moved as one body. The undoped stacks' and crystalline oxides' values were calculated beforehand in the DFT code, with the same PAW files. A threshold shift is the vacuum step of a blank, which is the same stack with a layer of HfO₂, less this stack's. The blank's layer has as many cations as this one. What HSE06 adds to the blank is taken from a blank with eight. No cell was tested for whether bonds still join the silica to the hafnia.", "check_against_measurements": "At this dose the method failed its check. With La, Al and Y, mean shifts from the blank were 0.165 V off, where predicting no shift gives 0.166, though the three came out in the measured order. From the stack with no layer, which wasn't the check's zero, they were 0.05 V off. The measured values were interpolated or scaled from other doses, and the other elements and quantities are unchecked at this one. No measured shift was compared for Ba. Measured with Y alone, in other stacks: −0.14 V for 0.1 nm of its oxide, and −0.22 V for 0.7 nm (Zheng et al., IEEE Transactions on Electron Devices, 2022).", "limits": "There is no silicon channel, gate metal or fixed charge, and the layer was put at the interface by hand. The potentials have no explicit long-range electrostatics. PET-MAD's energies favour large dipoles more than r²SCAN's do, so it probably exaggerates differences between layers. The slab's free faces can set its gap. The melt's height is fixed by an assumed volume for each oxide, which the added thickness mostly repeats.", "note": "This is one small glass. Its step scatters from glass to glass by 0.6 to 1.2 V, depending on the layer, so only the mean of many is a prediction. A state's shares are as the DFT code divides it among the atoms, and another division would give other shares.", "zero_of_the_shifts": "The blank only adds HfO₂ to HfO₂, which should shift nothing, yet its vacuum step lies 0.21 ± 0.05 V from that of the stack with no layer, for an unknown cause. So the zero of these shifts is unsure by about that much, and those from the blank were mostly more negative than the measured ones.", "threshold_shift_of_all_cells_V": {"mean": -0.535, "standard_error": 0.074, "cells": 128, "mean_from_the_stack_with_no_layer": -0.322}, "r2SCAN": {"vacuum_step_hafnia_less_silica_eV": -2.164, "slab_gap_eV": 3.659, "highest_filled_state_shares": {"O": 0.94, "Si": 0.04, "Hf": 0.0, "Ba": 0.01, "Y": 0.0}, "lowest_empty_state_shares": {"O": 0.41, "Si": 0.0, "Hf": 0.59, "Ba": 0.0, "Y": 0.0}, "threshold_shift_V": 1.248, "largest_force_left_eV_per_angstrom": 0.118, "dopants": {"Ba": {"effective_coordination_number": 4.29, "oxygen_bond_angstrom": 2.643, "share_of_its_oxygens_on_Si": 0.67, "share_of_its_oxygens_on_Hf": 0.33}, "Y": {"effective_coordination_number": 5.58, "oxygen_bond_angstrom": 2.269, "share_of_its_oxygens_on_Si": 0.33, "share_of_its_oxygens_on_Hf": 0.67}}, "Si_O_Si_bridges": 45, "oxygens_on_one_Si": 6, "O_O_bonds": 0}, "structure_from_the_learned_potentials": {"cell_angstrom": [10.5, 10.5, 28.0], "elements": "O Si O O O O O O Si Si O O O Si O O O Si O O Si O O O Si Si O Si Si Si Si O O O O O O Si Si O Si O Si O O O O O Si Si O O O Si O O O Si O O Si O Si O O Si Si O O O O O Hf O O O Hf O O O O O O O O O Hf O Hf O O O O O O O Hf O O O O O Hf O Hf O O O Hf O Hf Hf Hf O O O Hf O Hf Hf O O O Hf Hf O Hf O Hf O O Hf O O O Hf O Hf Hf Hf O Hf O O Ba Y O Ba O Y O O O", "tags": "110000110001111101010001101100011000100010010101110001001001010101101000212111222211222212122122111221111212222212121111211221222122111112122111111111111", "positions_angstrom": [[9.366, 4.057, 12.18], [0.778, 1.186, 9.39], [7.84, 9.416, 5.718], [8.157, 5.403, 7.507], [1.144, 0.239, 5.964], [3.814, 4.537, 5.705], [6.412, 8.791, 10.516], [6.748, 0.847, 9.755], [5.002, 1.686, 6.24], [2.759, 5.348, 6.668], [5.724, 2.92, 5.494], [3.411, 1.478, 12.051], [4.345, 10.368, 10.019], [3.185, 0.08, 11.142], [9.202, 5.094, 9.835], [2.23, 8.853, 14.519], [7.448, 3.324, 9.016], [8.632, 5.234, 11.33], [1.737, 1.59, 8.087], [3.109, 9.187, 12.086], [8.158, 5.497, 5.88], [0.932, 2.723, 5.766], [3.029, 6.828, 6.086], [1.436, 4.296, 11.886], [9.74, 8.181, 11.787], [9.995, 9.21, 8.77], [9.888, 8.529, 10.216], [0.271, 3.132, 11.875], [6.322, 9.556, 6.284], [4.019, 7.942, 6.702], [8.679, 4.283, 8.557], [5.094, 5.638, 10.12], [8.954, 6.71, 11.894], [1.177, 5.092, 6.567], [6.14, 9.698, 7.902], [0.122, 8.522, 5.722], [4.536, 1.1, 16.782], [4.744, 5.787, 8.564], [5.435, 4.437, 5.949], [9.903, 0.354, 8.82], [5.588, 4.363, 11.01], [5.652, 0.36, 5.624], [0.051, 3.935, 6.344], [2.928, 3.657, 13.845], [9.838, 3.474, 7.739], [5.317, 3.039, 10.139], [8.956, 8.503, 7.758], [1.735, 0.286, 10.389], [2.227, 8.126, 13.07], [6.26, 2.229, 9.113], [4.578, 7.365, 8.138], [5.369, 8.294, 5.87], [9.338, 4.465, 5.39], [4.007, 2.694, 13.031], [8.583, 6.984, 5.479], [2.973, 9.179, 6.611], [0.267, 2.402, 10.396], [1.333, 9.26, 6.568], [5.412, 1.902, 7.785], [4.782, 3.972, 12.33], [9.041, 8.372, 6.136], [7.055, 9.885, 15.316], [1.845, 1.586, 6.467], [8.875, 9.186, 12.662], [5.596, 4.886, 7.511], [1.989, 4.956, 13.312], [5.913, 9.928, 9.546], [3.397, 1.702, 6.057], [0.721, 8.107, 12.45], [3.217, 5.222, 8.25], [0.969, 8.95, 8.125], [6.674, 5.241, 5.25], [6.476, 7.759, 22.324], [5.021, 1.905, 14.016], [10.432, 6.02, 22.697], [6.985, 4.616, 17.655], [8.022, 9.489, 17.349], [6.513, 2.552, 18.998], [2.374, 9.516, 22.744], [5.179, 9.508, 22.693], [2.692, 4.261, 20.92], [10.473, 4.272, 20.734], [1.471, 5.942, 19.004], [6.858, 7.499, 17.409], [2.374, 6.011, 22.738], [7.948, 0.762, 20.933], [6.474, 0.759, 22.32], [7.62, 9.513, 22.75], [0.26, 4.242, 18.605], [10.479, 0.763, 20.737], [4.069, 9.593, 18.962], [10.424, 2.524, 22.688], [2.698, 0.761, 20.929], [2.693, 6.498, 13.078], [5.229, 7.753, 20.735], [7.951, 7.766, 20.939], [6.207, 1.158, 15.441], [3.993, 2.455, 19.037], [0.784, 5.115, 14.34], [5.222, 4.258, 20.727], [2.368, 2.515, 22.739], [1.655, 4.236, 17.06], [5.443, 0.767, 18.656], [1.314, 9.45, 18.537], [2.777, 2.517, 17.343], [10.481, 7.777, 20.744], [9.478, 4.172, 16.959], [7.945, 4.267, 20.927], [3.812, 6.01, 21.21], [7.615, 2.513, 22.739], [9.063, 6.016, 21.223], [1.224, 4.265, 22.317], [2.787, 5.945, 17.476], [5.228, 0.755, 20.732], [6.567, 9.541, 18.802], [5.177, 6.004, 22.689], [5.272, 7.935, 18.592], [9.296, 9.493, 19.08], [0.212, 7.727, 18.56], [8.277, 6.126, 16.983], [5.173, 2.511, 22.686], [9.368, 5.996, 18.937], [4.061, 7.594, 17.034], [1.23, 7.766, 22.327], [1.225, 0.765, 22.322], [4.303, 6.01, 19.055], [3.814, 9.512, 21.216], [7.62, 6.009, 22.748], [9.058, 2.516, 21.214], [7.691, 2.542, 15.487], [10.43, 9.524, 22.708], [3.809, 2.512, 21.209], [1.346, 2.44, 18.795], [9.368, 7.925, 16.989], [7.038, 0.921, 17.354], [7.996, 2.76, 17.558], [1.724, 0.889, 16.768], [6.47, 4.26, 22.315], [0.261, 0.653, 18.486], [9.067, 9.516, 21.228], [2.699, 7.764, 20.932], [5.315, 4.157, 18.649], [9.345, 2.522, 19.041], [4.109, 4.223, 17.076], [10.346, 10.474, 14.356], [2.642, 9.27, 16.706], [7.051, 4.916, 11.503], [6.559, 8.159, 12.836], [8.264, 5.782, 15.088], [9.456, 4.078, 14.624], [9.493, 0.48, 16.947], [0.144, 2.23, 13.196], [1.481, 7.387, 16.952]]}, "structure_after_r2SCAN": {"cell_angstrom": [10.5, 10.5, 28.0], "elements": "O Si O O O O O O Si Si O O O Si O O O Si O O Si O O O Si Si O Si Si Si Si O O O O O O Si Si O Si O Si O O O O O Si Si O O O Si O O O Si O O Si O Si O O Si Si O O O O O Hf O O O Hf O O O O O O O O O Hf O Hf O O O O O O O Hf O O O O O Hf O Hf O O O Hf O Hf Hf Hf O O O Hf O Hf Hf O O O Hf Hf O Hf O Hf O O Hf O O O Hf O Hf Hf Hf O Hf O O Ba Y O Ba O Y O O O", "tags": "110000110001111101010001101100011000100010010101110001001001010101101000212111222211222212122122111221111212222212121111211221222122111112122111111111111", "positions_angstrom": [[9.404, 4.013, 12.041], [0.78, 1.159, 9.349], [7.84, 9.416, 5.718], [8.157, 5.403, 7.507], [1.144, 0.239, 5.964], [3.814, 4.537, 5.705], [6.408, 8.798, 10.526], [6.78, 0.837, 9.748], [5.002, 1.686, 6.24], [2.759, 5.348, 6.668], [5.724, 2.92, 5.494], [3.352, 1.466, 11.917], [4.357, 10.379, 9.927], [3.183, 0.046, 11.027], [9.209, 5.136, 9.794], [2.313, 8.805, 14.335], [7.448, 3.324, 9.016], [8.634, 5.22, 11.282], [1.737, 1.59, 8.087], [3.127, 9.13, 11.92], [8.158, 5.497, 5.88], [0.932, 2.723, 5.766], [3.029, 6.828, 6.086], [1.486, 4.295, 11.718], [9.749, 8.139, 11.753], [9.995, 9.21, 8.77], [9.859, 8.528, 10.201], [0.326, 3.137, 11.745], [6.322, 9.556, 6.284], [4.019, 7.942, 6.702], [8.679, 4.283, 8.557], [5.117, 5.622, 10.108], [8.964, 6.677, 11.864], [1.177, 5.092, 6.567], [6.14, 9.698, 7.902], [0.122, 8.522, 5.722], [4.5, 0.878, 16.452], [4.744, 5.787, 8.564], [5.435, 4.437, 5.949], [9.903, 0.354, 8.82], [5.601, 4.344, 10.985], [5.652, 0.36, 5.624], [0.051, 3.935, 6.344], [2.879, 3.595, 13.736], [9.838, 3.474, 7.739], [5.33, 3.006, 10.14], [8.956, 8.503, 7.758], [1.711, 0.228, 10.329], [2.279, 8.063, 12.904], [6.272, 2.211, 9.103], [4.578, 7.365, 8.138], [5.369, 8.294, 5.87], [9.338, 4.465, 5.39], [3.968, 2.664, 12.898], [8.583, 6.984, 5.479], [2.973, 9.179, 6.611], [0.28, 2.397, 10.303], [1.333, 9.26, 6.568], [5.412, 1.902, 7.785], [4.763, 3.976, 12.292], [9.041, 8.372, 6.136], [6.954, 9.659, 15.036], [1.845, 1.586, 6.467], [8.91, 9.118, 12.672], [5.596, 4.886, 7.511], [1.998, 4.928, 13.164], [5.932, 9.921, 9.536], [3.397, 1.702, 6.057], [0.754, 8.038, 12.346], [3.217, 5.222, 8.25], [0.969, 8.95, 8.125], [6.674, 5.241, 5.25], [6.426, 7.566, 21.952], [4.986, 1.826, 13.825], [10.382, 5.827, 22.326], [6.945, 4.462, 17.335], [7.985, 9.295, 16.992], [6.46, 2.378, 18.639], [2.324, 9.323, 22.373], [5.129, 9.315, 22.322], [2.643, 4.068, 20.549], [10.423, 4.079, 20.363], [1.441, 5.769, 18.632], [6.835, 7.316, 17.073], [2.325, 5.818, 22.367], [7.898, 0.569, 20.562], [6.424, 0.566, 21.949], [7.57, 9.32, 22.379], [0.243, 4.073, 18.262], [10.429, 0.57, 20.366], [4.029, 9.39, 18.586], [10.374, 2.33, 22.317], [2.648, 0.568, 20.558], [2.746, 6.442, 12.94], [5.179, 7.56, 20.364], [7.901, 7.573, 20.568], [6.203, 0.974, 15.135], [3.949, 2.272, 18.673], [0.762, 5.115, 14.145], [5.172, 4.065, 20.356], [2.318, 2.322, 22.368], [1.611, 4.059, 16.708], [5.415, 0.581, 18.299], [1.271, 9.294, 18.243], [2.734, 2.35, 16.988], [10.431, 7.584, 20.373], [9.441, 4.011, 16.652], [7.895, 4.074, 20.556], [3.763, 5.817, 20.839], [7.566, 2.32, 22.368], [9.013, 5.823, 20.852], [1.175, 4.072, 21.946], [2.744, 5.779, 17.09], [5.178, 0.562, 20.361], [6.52, 9.352, 18.434], [5.128, 5.811, 22.318], [5.244, 7.734, 18.226], [9.247, 9.309, 18.721], [0.18, 7.562, 18.198], [8.242, 5.952, 16.643], [5.124, 2.318, 22.315], [9.334, 5.824, 18.59], [4.068, 7.394, 16.657], [1.181, 7.573, 21.956], [1.175, 0.572, 21.951], [4.248, 5.822, 18.684], [3.764, 9.319, 20.845], [7.57, 5.816, 22.377], [9.008, 2.323, 20.843], [7.698, 2.354, 15.172], [10.38, 9.331, 22.337], [3.759, 2.319, 20.838], [1.316, 2.276, 18.452], [9.344, 7.738, 16.632], [7.027, 0.746, 17.029], [7.947, 2.606, 17.228], [1.672, 0.724, 16.437], [6.421, 4.067, 21.944], [0.214, 0.49, 18.139], [9.017, 9.323, 20.857], [2.649, 7.571, 20.561], [5.262, 3.98, 18.28], [9.308, 2.32, 18.683], [4.078, 4.026, 16.702], [10.52, 10.441, 14.152], [2.686, 9.152, 16.49], [7.065, 4.881, 11.49], [6.616, 7.964, 12.806], [8.203, 5.593, 14.762], [9.489, 3.912, 14.385], [9.466, 0.278, 16.594], [0.224, 2.258, 13.085], [1.48, 7.263, 16.632]]}, "run_times": ["melt and quench of 2 cells with the learned potential PET-MAD, 64 runs (153 atoms): 1,870 to 5,090 s each on 4 vCPUs (AMD EPYC, Intel Xeon).", "r²SCAN relaxation, 128 runs (153 atoms): 103 to 1,250 s each on 16 vCPUs (AMD EPYC, Intel Xeon).", "HSE06 single point, 4 runs (153 atoms): 381 to 768 s each on 16 vCPUs (AMD EPYC, Intel Xeon)."]}